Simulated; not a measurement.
{"formula": "LiOsWO6", "space_group": "P4_2nm", "property": "magnetic ground state among collinear orders", "method": {"name": "r²SCAN", "program": "dft", "known_error": "On insulators without a U in our tests, it told rightly whether a magnet has a net moment or is an antiferromagnet in 124 of 135, missed measured ordered moments by 0.4 μB on average, and gave an order to 9 of 22 that really have none. Its competing phases and elements may have used any of our builds. Put on one zero, their energies agreed within 0.13 meV per atom in nine of ten, but about one magnetic run in fifty ended in another state."}, "notes": ["The moments are spins alone, and a site's is that within a sphere whose radius is about 0.4 of its atom's shortest bond. That holds only a third to three quarters of a 4d or 5d ion's spin.", "A label such as O1 counts that element's sites, in the structure's order.", "The values with spin–orbit coupling rest on a further run, with no atom moved and the spins started along c. All the others leave it out.", "The magnetic orders were compared without spin–orbit coupling, which is strong on Os, and can change which is lowest."], "caution": "Some of these results are doubtful; see the notes after them.", "structure": {"cell": {"a": 4.692, "c": 8.881}, "sites": [["Li", "2a", 0, 0, 0], ["Os", "2a", 0, 0, 0.3262], ["W", "2a", 0, 0, 0.6696], ["O", "4c", 0.1832, 0.1832, 0.498], ["O", "4c", 0.2097, 0.2097, 0.1772], ["O", "4c", 0.208, 0.208, 0.8133]], "relaxed_in": "r²SCAN", "starting_structure": "a calculated one from the Alexandria database"}, "values": {"magnetic_order": "antiferromagnetic", "kind_of_order_is_decided_in_this_method": true, "net_moment_μB_per_formula_unit": 0.0, "site_moments_μB": {"Os": [1.17, -1.17], "W": [0.03, -0.03], "O1": [0.08, -0.08], "O2": [0.09, -0.09], "O3": [0.05, -0.05]}, "with_spin_orbit": {"sizes_of_spin_moments_μB": {"Os": 1.11}}, "without_it_on_the_same_k_points": {"sizes_of_spin_moments_μB": {"Os": 1.17}}, "list_of_orders": [{"order": "the ground state's order (spins opposed in all of the Os–Os pairs at 4.69 Å and half at 5.55 Å)", "energy_meV_per_magnetic_atom": -129}, {"order": "spins opposed in half of the Os–Os pairs at 4.69 Å and half at 5.55 Å", "energy_meV_per_magnetic_atom": -84}, {"order": "spins opposed in none of the Os–Os pairs at 4.69 Å and all at 5.55 Å", "energy_meV_per_magnetic_atom": -40}, {"order": "spins opposed in none of the Os–Os pairs at 4.69 Å and half at 5.55 Å", "energy_meV_per_magnetic_atom": -21}, {"order": "parallel spins", "energy_meV_per_magnetic_atom": 0}]}, "ground_state": {"method": "r²SCAN", "program": "dft", "energy_above_hull_meV_per_atom": 38}, "notes_on_the_results": {"notes": ["By their coarse meshes of k-points, the list's energies can be several meV off.", "Spins are opposed in all of the Os–Os pairs at 4.69 Å and in half at 5.54 Å. The spins form (111) layers 1.6 Å apart, two up and two down.", "This is the lowest state found from eight collinear starts. The list's distances and energies, per Os, are from rougher runs with fewer k-points, on the structure relaxed from parallel spins. With the two compared states relaxed and with the full k-points, this state lies 138 meV per Os below parallel spins. The list leaves out further states, from −112 up. In the list, the state at 0 is a metal.", "Without a U, the gap in r²SCAN of a compound with moments on an open d shell can be several times too narrow."]}}